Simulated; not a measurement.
{"formula": "ZrCoZn11", "space_group": "C2/m", "property": "orbital make-up of the electronic states", "method": {"name": "r²SCAN, with Löwdin's projections of the states", "program": "our DFT code", "known_error": "In our tests on 61 crystals, our DFT code and VASP agreed within 0.05 eV on a centre and 1 point on a share nine times in ten, but another choice of orbitals often changes a share by 10 to 60% of itself, and typically moves a centre by 0.1 eV, or by 0.3 for an early metal's d and 0.7 for a metal's p."}, "notes": ["Our DFT code projects the states on free atoms' orbitals, made orthogonal by Löwdin's method, and our own script averages over energy, so counts and shares are approximate.", "A shell's centre is the mean energy of the middle 80% of its filled states, over all its element's atoms, and its marks are the means around their 10% and 90% points. Its count includes its share of the bonds, so a formally empty shell has one too.", "In our tests against measurement (in arXiv:1505.05245 and arXiv:2007.11150), r²SCAN put the d states of Zn and Cd 1.6 to 3.2 eV too high.", "Energies are from the Fermi level, and states are counted down to −12 eV, or −17 for Zr 4d and Zn 3d. A shell may have gaps between its marks, so its centre is a mean and needn't be a level. Weight in a distant band can pull a mark far out, and the centre too.", "Densities of states are of both spins, and are converged to about 5%, except beside narrow peaks and in dips. Those at the Fermi level are averaged over about 0.1 eV, so beside a steep edge they take in its tail.", "The remaining notes are on the crystal's structure and ground state.", "r²SCAN puts the magnetic metals Cr, Fe and Co too low in energy beside many of their compounds, so one that has been made can seem unstable, most of all where that element is among its competing phases.", "r²SCAN can give a metal moments that are too large, or that the real one lacks, and can choose the wrong order."], "caution": "Some of these results are doubtful; see the notes after them.", "structure": {"cell": {"a": 5.014, "b": 12.246, "c": 6.517, "beta": 112.25}, "sites": [["Zr", "2a", 0, 0, 0], ["Co", "2c", 0, 0, 0.5], ["Zn", "2d", 0, 0.5, 0.5], ["Zn", "4e", 0.25, 0.25, 0], ["Zn", "8j", 0.1137, 0.395, 0.2158], ["Zn", "8j", 0.1609, 0.171, 0.356]], "relaxed_in": "r²SCAN", "starting_structure": "a calculated one from the Alexandria database"}, "values": {"filled_shells": {"Zr 4d": {"electrons_per_atom": 3.8, "centre_eV": -1.91, "lower_mark_eV": -6.0, "upper_mark_eV": -0.3}, "Co 3d": {"electrons_per_atom": 8.1, "centre_eV": -1.8, "lower_mark_eV": -3.5, "upper_mark_eV": -0.5}, "Zn 3d": {"electrons_per_atom": 10.0, "centre_eV": -7.76, "lower_mark_eV": -8.5, "upper_mark_eV": -7.1}}, "states_at_the_fermi_level_per_eV_per_atom": 0.32, "mean_states_per_eV_per_atom_in_ranges_from_the_fermi_level": {"−1.5 to 0 eV": 0.49, "−0.3 to 0 eV": 0.37, "0 to 0.3 eV": 0.31, "0 to 1.5 eV": 0.28}, "shares_at_the_fermi_level_percent": {"Co 3d": 29, "Zr 4d": 23, "Zn 3d": 2, "the rest": 45}, "states_at_the_fermi_level_per_eV_per_atom_of_its_element": {"Zr 4d": 0.98, "Co 3d": 1.24, "Zn 3d": 0.008}}, "ground_state": {"method": "r²SCAN", "program": "our DFT code", "energy_above_hull_meV_per_atom": 42, "magnetic_order": "ferromagnetic"}, "notes_on_the_results": {"notes": ["Within 1.5 eV of the Fermi level the density of states, per eV and atom and averaged over about 0.1 eV, is highest (0.61) at −1.30 eV. Within 1.5 eV of the Fermi level it is lowest (0.18) at +1.25 eV.", "The rest of the states lies in shells that aren't named, such as most elements' outer s, or in no orbital, as between the atoms. At the Fermi level it is so large that the named shells are a poor description. Most metals' empty p shells aren't projected on, so their neighbours' counts and shares take in part of that weight."]}, "run_times": {"this_property": ["Our DFT code, r²SCAN single point with density of states (13 atoms, 384 k-points, 2,475-point k-mesh for the density of states, spin-polarised): 4.8 min on 16 vCPUs (Intel Xeon)."]}}